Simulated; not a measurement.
{"formula": "Na2ZrGe2O7", "space_group": "P-1", "property": "surface energy and band edges", "of": {"face": "(0 1 1)", "terminations": ["Na, with O at 0.10 Å beneath it as cut", "O, with Na at 0.18 Å beneath it as cut"]}, "method": {"name": "r²SCAN on a slab", "program": "dft"}, "notes": ["The cut breaks 15.2 Na–O (2.32 to 3.16 Å) and 3.8 Ge–O (1.81 Å) bonds per nm², for the two new faces together.", "The slab's two sides differ, so its energy and stress are their means, and any pair of numbers is in the order of the terminations.", "The slab is bare and stoichiometric. A learned potential (PET-OMat) chose its cut.", "The remaining notes are on the crystal's structure and ground state.", "The gap in r²SCAN is typically 20 to 30% too narrow, by our tests."], "caution": "Some of these results are doubtful; see the notes after them.", "values": {"mean_surface_energy_J_per_m2": null, "ionisation_energy_eV": null, "electron_affinity_eV": null}, "structure": {"cell": {"a": 5.641, "b": 6.65, "c": 9.157, "alpha": 70.23, "beta": 89.02, "gamma": 87.21}, "sites": [["Na", "2i", 0.2255, 0.4085, 0.1192], ["Na", "2i", 0.2699, 0.1571, 0.5055], ["Zr", "2i", 0.2678, 0.8014, 0.2771], ["Ge", "2i", 0.1977, 0.5529, 0.6644], ["Ge", "2i", 0.2755, 0.8536, 0.8561], ["O", "2i", 0.0471, 0.0202, 0.7532], ["O", "2i", 0.1021, 0.504, 0.3409], ["O", "2i", 0.2149, 0.5928, 0.8493], ["O", "2i", 0.2517, 0.7906, 0.5142], ["O", "2i", 0.2793, 0.7969, 0.0545], ["O", "2i", 0.4026, 0.3504, 0.6693], ["O", "2i", 0.4461, 0.0905, 0.2301]], "relaxed_in": "r²SCAN", "starting_structure": "a calculated one from the Materials Project", "slab": {"atoms": 144, "thickness_A": 18.4, "surface_cell": {"a": 9.32, "b": 11.28, "gamma": 91.0}}}, "ground_state": {"method": "r²SCAN", "program": "dft", "energy_above_hull_meV_per_atom": 0, "magnetic_order": "none"}, "notes_on_the_results": {"notes": ["As cut, the slab has an electric field inside, from a polar cut or from charge that passes between its sides, and it wasn't relaxed. Another termination of this face needn't have one. Such a field tilts a slab's levels, and makes its energy depend on its thickness. So its figures are unreliable, and none is given as a value."], "on_the_method": {"known_error": "None applies, since it gives no value."}}, "run_times": {"this_property": ["The learned potential PET-OMat, first guess at the structure, which DFT may not use (24 atoms): 9 s on 4 vCPUs (AMD EPYC).", "The learned potential PET-OMat, screening and relaxations of candidate slabs, 3 runs (at most 128 atoms): from 2.4 min (1 face) to 21 min (16 faces) on 16 vCPUs, summing to 31 min.", "r²SCAN relaxation in a fixed cell, 2 runs (72 atoms, 4 k-points, cell with vacuum, 6 steps): 49 to 53 s each on 4 vCPUs (AMD EPYC 9R45).", "r²SCAN relaxation in a fixed cell, 6 runs (cell with vacuum): from 32 s (48 atoms, 6 k-points, 8 steps) to 92 s (72 atoms, 6 k-points, 9 steps) on 16 vCPUs (Intel Xeon), summing to 5.9 min.", "r²SCAN single point, 4 runs: from 15 s (24 atoms, 48 k-points) to 64 s (72 atoms, 9 k-points, cell with vacuum) on 4 vCPUs, summing to 2.7 min.", "r²SCAN single point, 19 runs: from 6 s (48 atoms, 6 k-points, cell with vacuum) to 17 min (144 atoms, 30 k-points, cell with vacuum) on 16 vCPUs, summing to 44 min.", "r²SCAN single point with band energies, 4 runs (cell with vacuum): from 63 s (72 atoms, 12 k-points, bands at 22 k-points) to 3.4 min (120 atoms, 9 k-points, bands at 17 k-points) on 16 vCPUs, summing to 7.1 min.", "r²SCAN single point with band energies, 2 runs (24 atoms, bands at 1 k-point): 22 s (18 k-points) and 23 s (24 k-points) on 4 vCPUs (Intel Xeon).", "HSE06 single point, 5 runs: from 21 s (24 atoms, 18 k-points) to 3.0 min (48 atoms, 6 k-points, cell with vacuum) on 16 vCPUs, summing to 7.3 min.", "Together these used 26 vCPU-hours.", "These runs were for 7 cuts of its faces together."]}}